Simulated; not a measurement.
{"film": "amorphous In–Ga oxide (In:Ga = 3:1)", "defect": "two H in an oxygen vacancy", "method": "Plane-wave PAW DFT in VASP 6.6.1, with the potentials In_d, Ga_d_GW, Zn, O and H, at 450 eV, in a periodic amorphous cell of about 72 metal atoms, made self-consistent at the one k-point (¼, ¼, ¼). Each run begins with a rough one in PBEsol, which in a charged cell gives a BRMIX warning, as it starts from neutral atoms. Every run is a single point at a structure that r²SCAN relaxed in our DFT code, in a cell that a learned potential had quenched. A defect's structure is a minimum from a search about one site. It needn't be the lowest there, nor its charge the stable one. The cell has one defect for about 100 O, and a uniform background cancels any charge. Its O are matched to the perfect film's by the least movement, which also names any vacant site, and a distance from the defect is from the nearest of that site and its H. r²SCAN and LAK are meta-GGAs, and HSE06 is a screened hybrid. A quadrupole coupling, as NMR sees it, is C_Q = eQV_zz/h, where V_zz is the largest principal value in size of the electric field gradient at the nucleus, with the atoms at rest and no spin. η is that tensor's asymmetry, from 0 to 1, and near 1 the sign of C_Q means little. Q is 2.85783 for ²H, −25.58 for ¹⁷O, 772 for ¹¹⁵In, 107 for ⁷¹Ga and 122 for ⁶⁷Zn, in mb (Pyykkö, Mol. Phys. 116, 1328, 2018), the last good to 8%. The cores are frozen, so their polarisation is left out. The atoms described are any H, any hydroxyl's O, the nearest metal to any H on metal and, where electrons are trapped, the nearby metal or pair of metals whose spheres gain most s electrons in r²SCAN. Beside an H, those must also match the metals that hold the electrons in our DFT code. If that leaves no O or no metal, the most changed one is added, which is that within 4 Å whose 1s level the defect moves most, up or down. In, Ga and Zn count as bonded to O within 2.65, 2.35 and 2.5 Å, and to H within 2.45, 2.2 and 2.25, and H to O within 1.3.", "film's_making": "The film is modelled by 8 cubic, periodic and stoichiometric cells of 180 atoms, with no surface and no hydrogen of their own. A learned potential cooled each from a melt, at 10 K/ps from 1,900 to 700 K, at no pressure. r²SCAN relaxed the cells to zero pressure, though a cube keeps a shear stress of about 1 GPa, and aged them: it put a vacancy (neutral, and +2) or a proton at each O, or a hydride beside each metal atom, relaxed, undid that and relaxed again, and kept any form that was over 0.04 eV lower with no O–O or metal–metal bond. A wider search can still find lower ones. A sputtered or ALD film isn't made so, and its structure may differ.", "known_errors": "Against PySCF's r²SCAN with all electrons in 11 small molecules, the gradients at In, Ga and Zn were on average 10 to 12% too small with the usual potentials, and 2 to 4% with semicore ones, which free the next s and p shells. With either they were about 4% too small at O, and 3% too large at H. In four cells of amorphous InGaZnO₄, semicore potentials raised In's by 10%, Ga's by 9% and Zn's by 4%. No value here is corrected for that. In five defects' cells with the usual potentials, a cutoff of 600 eV or four k-points moved an element's in r²SCAN by under 1% on average. No larger cell was tried, and no second code has repeated a film.", "lab_check": "Against seven measured couplings of Zn, Ga and O in crystalline oxides and hydroxides, r²SCAN's median miss was 20%, which misses our bar of 15%, LAK's 20% and HSE06's 18%. r²SCAN's were 20 to 26% too small at three Ga, 43% at the one Zn, and up to 17% too large at three O. With semicore potentials, which we tried afterwards, its median miss was 18%. We found none at In or H, or in a film.", "series": "Quadrupole couplings: pairs of H in oxygen vacancies in amorphous In–Ga oxide (In:Ga = 3:1)", "cell": {"name": "cell 6, site 172", "atoms_with_no_defect": "In54 Ga18 O108", "side_Å": 13.28, "film's_density_g/cm³": 6.51}, "charge": "+2", "hydrogen_is": "one H on metal and a hydroxyl", "metals_about_the_vacant_site_in_the_perfect_film": "In3Ga", "atoms_within_4_Å_of_the_defect_or_described_below,_by_their_numbers_in_this_cell,_xyz_in_Å": "the vacant site: 0.09 0.28 -0.01; H 179: 0.00 0.00 0.00; H 180: -0.61 -2.61 2.42; O 82: -0.72 -1.75 2.87; In 11: 0.09 -1.20 -1.49; In 26: -1.60 -0.54 1.19; Ga 63: -0.86 1.90 -1.17; O 99: -0.86 -2.48 0.15; In 17: 1.02 1.65 1.80; O 90: 1.67 -0.34 1.90; O 73: -2.32 1.21 -0.01; O 118: -0.83 0.53 -2.45; O 83: -1.63 -3.93 4.46; In 40: 1.26 -1.24 3.71; O 91: -0.35 2.90 0.40; In 2: -2.49 -1.81 4.24; O 87: -0.86 1.06 2.48; O 161: 0.72 -4.98 1.90; In 10: 0.32 -4.81 4.09; O 155: 1.76 -3.22 4.03; O 105: 2.29 2.31 0.39; In 24: 0.95 -3.80 0.07; O 113: 1.77 -0.54 -2.55; O 164: 0.71 2.70 -2.08; O 163: -3.31 -0.70 2.49; O 176: -3.87 -3.10 3.20; In 13: 3.28 -0.66 0.67; In 14: -3.15 -5.00 3.12; O 111: 2.59 -2.53 0.12; O 93: -3.43 -1.24 -0.20; O 172: 0.50 -1.48 5.72; O 144: -1.57 -2.00 -2.63; In 42: -2.10 2.82 1.60; O 153: 0.84 -3.20 -2.06; Ga 69: -3.77 0.43 -0.92; In 22: 0.73 1.14 -3.82; In 23: -2.62 -3.03 -1.01", "nuclei": [{"nucleus": "²H of atom 179", "is": "an H on metal", "neighbours_(and_how_many_O_each_metal_has)": "In at 1.92 Å (5 O), In at 2.07 Å (6 O); nearest O at 2.55 and 2.62 Å", "C_Q_MHz": {"r²SCAN": 0.031, "LAK": 0.032, "HSE06": 0.031}, "η": {"r²SCAN": 0.7, "LAK": 0.69, "HSE06": 0.71}}, {"nucleus": "²H of atom 180", "is": "a hydroxyl's H", "neighbours_(and_how_many_O_each_metal_has)": "nearest O at 0.970 and 2.29 Å; its O has In at 2.21 Å (5 O), In at 2.24 Å (6 O), In at 2.25 Å (6 O)", "C_Q_MHz": {"r²SCAN": 0.289, "LAK": 0.29, "HSE06": 0.291}, "η": {"r²SCAN": 0.03, "LAK": 0.03, "HSE06": 0.04}}, {"nucleus": "¹⁷O of atom 82", "is": "a hydroxyl's O", "neighbours_(and_how_many_O_each_metal_has)": "In at 2.21 Å (5 O), In at 2.24 Å (6 O), In at 2.25 Å (6 O); H at 0.970 Å", "from_the_defect_Å": 0.97, "in_the_perfect_film": "In at 2.07 Å (5 O), In at 2.09 Å (6 O), In at 2.12 Å (6 O)", "moved_from_there_Å": 0.07, "in_the_perfect_film_in_r²SCAN": {"C_Q_MHz": 4.28, "η": 0.42}, "C_Q_MHz": {"r²SCAN": -6.28, "LAK": -6.61, "HSE06": -6.21}, "η": {"r²SCAN": 0.41, "LAK": 0.36, "HSE06": 0.42}}, {"nucleus": "¹¹⁵In of atom 11", "is": "the nearest metal to an H on metal", "neighbours": "O at 2.09, 2.16, 2.18, 2.21 and 2.29 Å; H at 1.92 Å; nearest metal In at 3.15 Å", "from_the_defect_Å": 1.92, "in_the_perfect_film": "O at 2.09, 2.12, 2.18, 2.20, 2.24 and 2.25 Å; nearest metal Ga at 3.09 Å", "moved_from_there_Å": 0.04, "in_the_perfect_film_in_r²SCAN": {"C_Q_MHz": 145, "η": 0.5}, "C_Q_MHz": {"r²SCAN": 131, "LAK": 131, "HSE06": 138}, "η": {"r²SCAN": 0.56, "LAK": 0.54, "HSE06": 0.51}}], "other_atoms_within_4_Å": {"columns": "the atom (and its neighbours), its distance from the defect in Å, C_Q in MHz in the perfect film in r²SCAN, the same here in r²SCAN, LAK and HSE06, and η here in r²SCAN", "rows": ["In 26 (6 O and 1 H, was 6 O) 2.07 -152 -59 -60 -62 0.68", "Ga 63 (5 O, was 6 O) 2.21 12.3 -15.0 -15.3 -15.5 0.82", "O 99 (In4) 2.29 2.62 -1.90 1.79 -2.06 0.99", "In 17 (5 O, was 6 O) 2.45 -248 -245 -246 -256 0.65", "O 90 (In3) 2.55 6.67 5.89 5.51 6.12 0.45", "O 73 (In2Ga2) 2.59 -2.61 1.81 1.73 1.86 0.73", "O 118 (In3Ga) 2.62 1.61 -2.35 -2.28 -2.40 0.60", "O 83 (In4) 2.63 -3.04 -2.91 -2.77 -3.04 0.25", "In 40 (5 O) 2.66 239 288 284 300 0.78", "O 91 (In3Ga) 2.69 -2.35 1.84 1.71 1.93 0.20", "In 2 (6 O) 2.73 217 192 190 201 0.90", "O 87 (In4) 2.77 -2.01 2.49 2.27 2.62 0.56", "O 161 (In4) 2.77 -1.75 -1.76 -1.56 -1.91 0.45", "In 10 (5 O) 2.92 203 200 197 210 0.78", "O 155 (In3) 2.93 4.76 5.39 5.07 5.65 0.25", "O 105 (In3) 3.02 4.92 4.69 4.17 5.03 0.70", "In 24 (6 O) 3.07 -175 -191 -189 -200 0.86", "O 113 (In4) 3.15 2.76 2.49 2.21 2.74 0.93", "O 164 (In2Ga2) 3.25 1.06 0.93 0.87 0.97 0.72", "O 163 (In3Ga) 3.30 -3.37 -3.16 -3.05 -3.24 0.78", "O 176 (In4) 3.39 -2.35 -2.25 -2.14 -2.35 0.64", "In 13 (5 O) 3.40 307 285 282 299 0.56", "In 14 (5 O) 3.56 -287 -274 -273 -289 0.36", "O 111 (In3) 3.63 4.60 4.49 4.01 4.82 0.50", "O 93 (In3Ga, was In2Ga) 3.65 -3.49 -3.08 -2.89 -3.19 0.41", "O 172 (InGa2) 3.66 4.66 5.07 4.64 5.33 0.57", "O 144 (In4) 3.66 -1.95 -1.94 -1.95 -1.92 0.52", "In 42 (6 O) 3.72 148 167 166 175 0.59", "O 153 (In4) 3.90 -1.27 -1.41 -1.28 -1.50 0.45", "Ga 69 (4 O) 3.90 -14.4 -15.7 -15.7 -16.3 0.81", "In 22 (6 O) 3.96 -254 -249 -248 -263 0.16", "In 23 (5 O) 4.00 272 294 290 309 0.32"]}, "run_times": ["r²SCAN ground state, with core levels and field gradients, in VASP, 2 runs (180 to 181 atoms): 564 to 853 s each on 16 vCPUs (AMD EPYC, Intel Xeon).", "LAK ground state, with core levels and field gradients, in VASP (181 atoms): 1,152 s on 16 vCPUs (AMD EPYC).", "HSE06 ground state, with core levels and field gradients, in VASP (181 atoms): 3,082 s on 16 vCPUs (AMD EPYC)."]}